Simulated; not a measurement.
{"formula": "Cu2HgSnTeSe3", "space_group": "Cm", "property": "lattice thermal conductivity", "of": {"temperature_K": 300}, "method": {"name": "the phonons' Boltzmann equation with three-phonon, four-phonon and isotope scattering but none by electrons, and wave-like tunnelling between branches, on forces from r²SCAN+rVV10", "program": "The DFT code, phono3py 4.13 and FourPhonon 1.3, with our own scripts for the force constants", "known_error": "In our test of r²SCAN near 300 K on 7 crystals with such strongly damped phonons, it was typically a factor of 1.4 from the measured value, and mostly too low. None of those was a metal or a magnet, or held hydrogen."}, "notes": ["Te and Se are ordered here on sites with like surroundings, over which a real sample may mix them at random. The conductivity is the ordered model's. Scattering by disorder is left out, so the disordered alloy's may be several times lower, above all where it mixes unlike masses.", "The conductivity is a mean over directions, for the perfect lattice as it is at 0 K, whether or not that survives to this temperature.", "The force constants were fitted to the forces in 178 randomly displaced supercells, without the long-range forces of Born charges, which need a gap.", "The strongest bonds set the cubic forces' share, which says little of a loosely held atom.", "The carriers' medians are weighted by the heat that each mode carries, and that of the free path needn't be the product of the other two. These medians follow whichever modes still carry the heat, so more scattering can raise them.", "Branches are counted from the lowest at each wavevector.", "The phonons' mesh has 1,458 wavevectors, and a listed mode's share of the heat is that of all its equivalent wavevectors together. The modes nearest Γ also stand for the longer waves that the mesh misses, so their shares, and those of the lowest frequencies, depend on the mesh. The four-phonon rates are sampled at random, so the lifetime and share of a mode that is scattered mostly that way can be far off.", "Tunnelling between branches is in the conductivity, and is left out of the shares of the heat and of the medians.", "An element's sites are numbered in the order in which the structure lists them.", "The heat capacity and the diffusivity too are the vibrations' alone.", "The supercells' electrons are smeared by 0.2 eV, which weakens any anomaly that comes from the Fermi surface.", "Wavevectors q are in the reciprocal axes of the conventional cell.", "The values leave out spin–orbit coupling.", "The remaining notes are on the crystal's structure and ground state.", "r²SCAN+rVV10 puts Cu's and Ag's filled d levels too high, so such a compound's gap is typically 0.6 to 1.1 eV too narrow, and can close."], "caution": "Some of these results are doubtful; see the notes after them.", "structure": {"cell": {"a": 8.395, "b": 8.381, "c": 7.148, "beta": 125.47}, "sites": [["Cu", "4b", 0, 0.2364, 0], ["Hg", "2a", 0.4913, 0, 0.4813], ["Sn", "2a", 0.9774, 0, 0.4819], ["Te", "2a", 0.381, 0, 0.7805], ["Se", "2a", 0.8843, 0, 0.7687], ["Se", "4b", 0.3508, 0.2574, 0.2052]], "relaxed_in": "r²SCAN+rVV10", "starting_structure": "a calculated one from the Open Quantum Materials Database"}, "values": {"conductivity_W_per_m_K": 1.7, "conductivity_by_axis_W_per_m_K": {"a": 1.9, "b": 1.8, "c": 1.6}, "principal_conductivities_W_per_m_K": [1.4, 1.8, 1.9], "isotopically_pure_conductivity_W_per_m_K": 1.7, "conductivity_in_100_nm_grains_W_per_m_K": 1.0, "conductivity_by_axis_within_one_100_nm_grain_W_per_m_K": {"a": 1.2, "b": 1.1, "c": 0.91}, "frequency_below_which_heat_is_carried_in_100_nm_grains_cm-1": {"50%": 39, "90%": 91}, "percent_of_heat_by_the_lowest_three_branches_in_100_nm_grains": 49, "lattice_thermal_diffusivity_mm2_per_s": 1.1, "isochoric_heat_capacity_MJ_per_m3_K": 1.56, "heat_carriers": {"median_free_path_nm": 61, "median_speed_km_per_s": 1.6, "median_lifetime_ps": 33, "percent_of_heat_capacity_that_carries_half_the_heat": 0.35}, "frequency_below_which_heat_is_carried_cm-1": {"50%": 21, "90%": 82}, "percent_of_heat_by_frequency_cm-1": {"0 to 10": 15, "10 to 20": 29, "20 to 30": 22, "30 to 40": 4, "40 to 50": 7, "50 to 60": 5, "60 to 70": 4, "70 to 80": 4, "80 to 90": 4, "90 to 100": 3, "over 100": 4}, "percent_of_heat_by_branch": {"1": 32, "2": 25, "3": 12, "4": 5, "5": 4, "6": 3, "7 to 24": 19}, "modes_that_carry_the_most_heat": [{"branch": 1, "at": "q = (1/9, 1/9, −1/9)", "equivalent_wavevectors": 4, "frequency_cm-1": 11, "speed_km_per_s": 1.9, "lifetime_ps": 200, "percent_of_heat": 3.8}, {"branch": 1, "at": "q = (1/9, 1/9, 0)", "equivalent_wavevectors": 4, "frequency_cm-1": 11, "speed_km_per_s": 1.9, "lifetime_ps": 170, "percent_of_heat": 3.5}, {"branch": 1, "at": "q = (1/9, 0, −1/9)", "equivalent_wavevectors": 2, "frequency_cm-1": 8, "speed_km_per_s": 1.6, "lifetime_ps": 330, "percent_of_heat": 3.0}, {"branch": 3, "at": "q = (0, 0, 1/9)", "equivalent_wavevectors": 2, "frequency_cm-1": 21, "speed_km_per_s": 3.2, "lifetime_ps": 84, "percent_of_heat": 2.9}, {"branch": 2, "at": "q = (0, 1/9, 0)", "equivalent_wavevectors": 2, "frequency_cm-1": 8, "speed_km_per_s": 1.9, "lifetime_ps": 290, "percent_of_heat": 2.9}, {"branch": 1, "at": "q = (0, 1/9, 0)", "equivalent_wavevectors": 2, "frequency_cm-1": 6, "speed_km_per_s": 1.4, "lifetime_ps": 540, "percent_of_heat": 2.6}, {"branch": 2, "at": "q = (1/9, 0, 0)", "equivalent_wavevectors": 2, "frequency_cm-1": 9, "speed_km_per_s": 1.7, "lifetime_ps": 250, "percent_of_heat": 2.5}, {"branch": 1, "at": "q = (1/9, 0, 0)", "equivalent_wavevectors": 2, "frequency_cm-1": 8, "speed_km_per_s": 1.6, "lifetime_ps": 250, "percent_of_heat": 2.1}], "heat_capacity_weighted_anharmonic_linewidth_percent_of_frequency": 4.3, "cubic_forces_at_classical_thermal_displacements_percent_of_harmonic": 24, "four_phonon_percent_of_heat_carrying_phonons_scattering": 25, "tunnelling_percent_of_conductivity": 5}, "ground_state": {"method": "r²SCAN+rVV10", "program": "dft", "energy_above_hull_meV_per_atom": 30, "magnetic_order": "none"}, "notes_on_the_results": {"notes": ["The direction of the lowest principal value lies 1° from the normal to a and b.", "In r²SCAN+rVV10 the crystal has no gap, or one of under 0.1 eV. Heat that electrons carry, which is most of a good metal's, is left out, and so is their scattering of phonons. In our test, InAs, InSb and black phosphorus, whose calculated gaps are under 0.1 eV, came within 13% of their measured conductivities. Cu, TiC and θ-TaN came within 15% of the lattice's part in published calculations that have that scattering, but W was 4 times as high. Al was about 2 to 3.5 times as high as published even without it. TiN, HfN, TaC and NbC, which were checked for their high values, were 4 to 9 times as high as published lattice parts.", "The conductivity would be 38% higher without four-phonon scattering, and 1% lower in the relaxation-time approximation.", "Our own correction for the longest sound waves, which phono3py's mesh samples poorly, gives 15% of the conductivity.", "The grains' walls are taken to scatter every phonon. The conductivity in grains includes 0.09 W/(m K) of tunnelling, which was calculated again with the walls' scattering added to the modes' widths. The values by axis within one grain include tunnelling.", "Tunnelling isn't calculated again for the mean values without four-phonon scattering and with one isotope of each element, but is held at 0.09 W/(m K).", "By the fitted force constants, the lowest optical mode at Γ is 33 cm⁻¹, moving the atoms mostly along b, with 48% of its kinetic energy on Hg, 21% on Cu, 15% on Te and 15% on Se; and the lowest mode of the waves that double the cell, at q = (0, 0, 1/2), is 24 cm⁻¹, moving the atoms mostly along b, with 62% of its kinetic energy on Hg and 16% on Se (12% on Se2). Under 40 cm⁻¹ the fit can be off by tens of cm⁻¹, and can hide a weak instability. A mode can be low because its atoms are heavy, so these shares needn't show which atom is held most loosely.", "At 300 K its phonons are strongly damped. Heat then also shifts their frequencies, which is left out, and can change the value by a third or more.", "A separate calculation of its harmonic spectrum, by frozen waves, found no imaginary mode at its own wavevectors."]}, "run_times": {"this_property": ["Drawing of randomly displaced supercells: 1 s on 4 vCPUs (AMD EPYC).", "r²SCAN+rVV10 single point, 182 runs: from 15 s (24 atoms, 36 k-points) to 83 s (40 atoms, 60 k-points) on 16 vCPUs (AMD EPYC), summing to 91 min.", "phono3py and FourPhonon, phonon Boltzmann transport with three-phonon scattering and randomly sampled four-phonon processes, after a fit of force constants to given forces (8 atoms, 1,458 three-phonon q-points): 5.4 min on 16 vCPUs (AMD EPYC).", "Together these used 26 vCPU-hours."]}}